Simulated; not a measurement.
{"formula": "CuHgSeBr", "space_group": "Pmma", "property": "point defect", "of": {"defect": "O on Br's site", "site": ["Br", "2e", 0.25, 0, 0.4878]}, "method": {"name": "r²SCAN+rVV10 supercell at one k-point, searched from several starting structures in PBEsol, corrected for its size, and set against HSE06's band edges", "program": "VASP 6.6.1, with our DFT code for the band edges and the permittivity, and pydefect 0.10.1 for the correction", "known_error": "Twenty-four acceptors' levels were 0.26 eV from measured ones on average, and mostly too deep, and localised holes were up to 0.8 eV too deep; formation energies were 0.5 eV off for Schottky and Frenkel pairs, nearly all in halides, and a like calculation of neutral oxygen vacancies was 0.8 eV off."}, "notes": ["Charges from +1 to −1 were calculated, in a supercell of 48 atoms whose images lie 9.6 Å apart. There, at one mean-value k-point, away from Γ, VASP relaxed twelve defect structures with PBEsol, and then, with r²SCAN+rVV10, the best at each charge that the defect held. A relaxation stops, often at its first step in the second functional, once it is predicted to gain under 4 meV more in the first or 8 meV in the second, and that gain is counted. One that runs out of steps may have up to 50 meV left. The size correction (after Kumagai and Oba) uses a static permittivity of 9.1 to 13.5 by axis. Of two sites it is on the one that is lowest at a charge of −1, by 0.37 eV in PBEsol. Its other charges were started only there, and on another site its levels may differ.", "Only the nearest neighbours are listed, so longer bonds may be left out.", "The remaining notes are on the crystal's structure and ground state.", "r²SCAN binds monovalent Cu in halides too weakly against divalent Cu and the metal, by 0.3 to 0.5 eV for each Cu atom in our tests against measurement. So it makes the real CuCl, CuBr and CuI unstable, and halides with less Cu too stable.", "r²SCAN+rVV10 puts Cu's and Ag's filled d levels too high, so such a compound's gap is typically 0.6 to 1.1 eV too narrow, and can close."], "caution": "Some of these results are doubtful; see the notes after them.", "structure": {"cell": {"a": 9.883, "b": 4.264, "c": 9.631}, "sites": [["Cu", "4i", 0.1109, 0, 0.279], ["Hg", "2b", 0, 0.5, 0], ["Hg", "2f", 0.25, 0.5, 0.7152], ["Se", "4j", -0.004, 0.5, 0.7399], ["Br", "2e", 0.25, 0, 0.0486], ["Br", "2e", 0.25, 0, 0.4878]], "relaxed_in": "r²SCAN+rVV10", "starting_structure": "a measured one from the Crystallography Open Database"}, "values": {"host_band_gap_eV": 1.82, "stable_charges": [0, -1], "further_charges_may_be_stable": true, "transition_levels": [{"charges": "0/-1", "above_valence_band_eV": 0.46, "below_conduction_band_eV": 1.36, "kind": "hole localised at the defect"}], "formation_energy_with_fermi_level_at_valence_band_top_eV": {"+1": 2.71, "0": 1.76, "-1": 2.21}, "formation_energy_with_fermi_level_in_mid_gap_eV": 1.3, "growth_for_these_energies": {"chemical_potentials_from_elements_at_0_K_eV": {"O": -1.57, "Br": -0.69}, "in_equilibrium_with": ["the phases into which the crystal would decompose, in its place", "solid Cu₃Br₄ from OQMD", "solid HgBr from the Materials Project", "solid Cu₃Se₂ from the Materials Project", "solid Hg₃Se₂Br₂ from the Materials Project", "solid CuO from the Materials Project"]}, "unpaired_electrons": {"0": 1, "-1": 0}}, "ground_state": {"method": "r²SCAN+rVV10", "program": "our DFT code", "energy_above_hull_meV_per_atom": 23, "magnetic_order": "none"}, "notes_on_the_results": {"notes": ["Aligned by the mean electrostatic potential, HSE06's valence-band top lies 0.74 eV below r²SCAN+rVV10's, and its conduction-band bottom 0.21 eV above r²SCAN+rVV10's, whose gap is 0.87 eV with the supercell's settings. These values leave out spin–orbit coupling, which hardly changes the ground state's gap. Unless it is said below, a deep level stays put while those edges move, so its depth changes by that edge's shift.", "At the level (0/−1) the hole is localised on and around one Cu (one with 1 O and 2 Se neighbours). Its energy is taken from the orbital that it empties, in the distorted cell with that orbital filled, since r²SCAN would spread it out, and moves with the valence-band top from r²SCAN to HSE06. In our tests holes that spread this far over their neighbours came out 0.2 to 0.3 eV too deep in a cell of the usual size. It isn't known whether the defect can turn positive, since no starting structure put a second hole into the first one's distortion.", "At a charge of −1, it has 2 Cu at 1.92 Å, where Br had 2 Cu at 2.44 Å, and 2 Hg atoms have moved 0.7 Å towards the defect's site. At a charge of 0 the defect has the localised hole. 30% of its orbital is on one Cu, with 26% on another Cu and 14% on one O nearby. The first Cu's bond to O, of 1.91 Å, shortens by 0.05 Å, and its 2 bonds to Se, of 2.43 Å, lengthen by 0.02 Å.", "By these energies the crystal can't form from Br₂ at 1000 K and 1 bar (−1.08 eV for Br), so, of the growths that its competing phases allow, the one that needs the least of that gas is taken, whether or not it is the best. These energies put the crystal 23 meV per atom above its competing phases of other formulas, which is within the functional's error, so it is taken as level with them, which narrows the chemical potentials' range or fixes them.", "The following capture's numbers are only for information, and aren't settled, since the carrier is loosely trapped, and in GaN such a one's emission came out 0.8 eV too low. At a charge of 0 the defect can capture an electron from the conduction-band bottom, which frees 1.36 eV. The atoms then move, by 4.2 amu^½ Å in mass-weighted distance, and give 0.20 eV to phonons, so the emission peaks at 1.16 eV. Of that relaxation, 0.08 eV is the correction for the cell's size, mostly for the ions' polarisation beyond it. The motion and its forces are only those within the cell. By the forces that set off that motion, the phonons' mean energy is 33 meV, and so the Huang–Rhys factor is 5.9. That makes the band 0.19 eV wide at half its height in the cold, and 0.25 eV at 300 K. The two states' parabolas cross 1.7 eV up, which is the classical barrier to capture without light. Any error in HSE06's gap passes into these energies."]}, "run_times": {"this_property": ["Our DFT code, r²SCAN single point, 2 runs (16 atoms): 16 s (24 k-points) and 31 s (108 k-points) on 4 vCPUs (AMD EPYC).", "Our DFT code, r²SCAN single point with band energies (16 atoms, 72 k-points, bands at 81 k-points): 34 s on 16 vCPUs (AMD EPYC).", "Our DFT code, r²SCAN single point with band energies (16 atoms, 72 k-points, bands at 4 k-points): 26 s on 4 vCPUs (AMD EPYC).", "Our DFT code, HSE06 single point with band energies (16 atoms, 63 k-points, bands at 2 k-points): 2.1 min on 32 vCPUs (AMD EPYC).", "Our DFT code, r²SCAN single point with band energies (16 atoms, 63 k-points, bands at 4 k-points): 15 s on 4 vCPUs (AMD EPYC).", "Our DFT code, r²SCAN DFPT Γ-point phonons, permittivity and Born charges with their ground state (16 atoms, 72 k-points, further k-points of its own for the field's response): 3.1 min on 16 vCPUs (AMD EPYC).", "pydefect, finite-size charge corrections, 16 runs: 2 to 5 s each on 4 vCPUs (AMD EPYC), summing to 49 s.", "Its runs, timed or not, include those on the perfect crystal, and any on an element, but not those behind its hull of competing phases."]}}